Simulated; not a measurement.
{"series": "Oxygen vacancies in amorphous In–Hf–Zn oxide (In:Hf:Zn = 3:1:2)", "what_changes": "the site, named by the metals about the O that was taken out", "about": "These values are gathered from the members' own records, and the series may have further members that aren't given here. A pair of members is compared in the methods that have both. The methods disagree on it if two put it in opposite orders, each by more than any stated margin, and it's otherwise too close to tell if one is within that margin. Signs are counted likewise. A percentage is null where the mean size is within the margin. Agreement between methods doesn't show that they're right.", "quantities": [{"quantity": "the level (+2/0) from the conduction edge, in eV", "methods_and_checks": ["Plane-wave PAW DFT, in periodic amorphous cells of 52 to 72 metal atoms that a learned potential quenched and r²SCAN relaxed. r²SCAN found the structures, and the hybrids are single points there. DD-PBE0 has 1/ε∞ of exact exchange, and HISS is a double range-separated hybrid. \"HSE06, relaxed\" is no single point, but has each structure converged again in HSE06. At each charge DFT relaxed starting structures about the site, and for a full shell that stayed there a learned potential proposed more. The lowest form at the site was taken, which needn't be the lowest in the cell. Where hops were searched, it then settled, step by step, into any lower minimum that it reaches with its electrons kept, either over less than 0.2 eV or, if that minimum is no hop away, by a way no higher than its lowest hop. Values are for the settled form unless they say otherwise. A vacancy lies at that O site of the perfect film which is left over when all O are matched to those by the least movement, so it can move while trapped electrons stay on some of the same metals. An ionised one often settles at another site, and its main level then includes that move. Annealing, which wasn't done, would let an ionised one find lower sites and the glass close up further about it, and so raise its levels. Where no other start held two electrons, some moved metals or an O by 1 to 3 Å to make room for them, and how fast such a form arises is unknown. A formation energy has the Fermi level at the conduction edge, counts O from ½O₂ and H from ½H₂ at rest, and has Kumagai and Oba's correction for a charge's images. A level (q/q′) is the Fermi level at which those charges tie. Levels are counted from the same method's conduction edge in the perfect cell, with its atoms at rest, so a negative one is in the gap and a positive one in the band. A site that has no such form, as one that traps nothing, has no value. A random sample of defects was repeated, across some tens of amorphous oxides of In or Sn with various other cations. From each method's conduction edge, 136 levels lay on average 0.53 eV higher in r²SCAN than in the RPA with G₀W₀'s edge, and 0.38 higher in HSE06 (20 and 14% of G₀W₀'s gap). DD-PBE0's and HISS's differed from the RPA's by 2 and 4% of it (root mean squares), though their gaps are 19 and 23% wider. None of those was a one-electron level, or that of a hydroxyl's own search. Shallow forms may ionise in a larger cell. Nothing that this method gives for defects in this film has been checked against measurements. Against six measured amorphous oxides with Sn or Mg, HSE06's gaps were on average 31% too narrow, and HISS's and DD-PBE0's 12 and 15% off (root mean squares). What follows is of the same method in oxides of In, Ga and Zn alone. We found no measured thermodynamic level or formation energy of this defect in an amorphous film, so those and their trends with composition are unchecked. In crystalline ZnO, each method makes the vacancy deep, with no stable +1 charge, as is observed. Its filled level's depth there was 32% (1.0 eV) less than its absorption peak's energy in HSE06, which misses our bar of 0.8 eV, and 9 to 11% less in DD-PBE0 and HISS. With no bar set, 53 neutral vacancies' filled levels in amorphous InGaZnO₄ were compared with the mean optical depths of states in two sorts of transistor, which were put down to vacancies only by comparison with DFT. On average HSE06's were 17 and 31% too shallow, DD-PBE0's 36 and 13% too deep, and HISS's within 15%. HSE06's gap of amorphous InGaZnO₄ is 21% under measured ones, and DD-PBE0's and HISS's are 8 to 9% over."], "members": [{"member": "cell 1, site 123 (Hf2Zn)", "note": "Its trapped form is shallow in r²SCAN.", "r²SCAN": 0.6, "HSE06": 0.42, "DD-PBE0": 0.1, "HISS": 0.09, "HSE06, relaxed": 0.39}, {"member": "cell 1, site 124 (In2Hf)", "r²SCAN": 0.07, "HSE06": -0.11, "DD-PBE0": -0.43, "HISS": -0.48, "HSE06, relaxed": -0.14}, {"member": "cell 1, site 80 (In4)", "r²SCAN": 0.1, "HSE06": -0.07, "DD-PBE0": -0.4, "HSE06, relaxed": -0.1}, {"member": "cell 1, site 98 (In4)", "r²SCAN": 0.21, "HSE06": 0.09, "DD-PBE0": -0.24, "HISS": -0.13}, {"member": "cell 2, site 129 (In2HfZn)", "r²SCAN": 0.13, "HSE06": -0.05, "HISS": -0.35, "HSE06, relaxed": -0.08}, {"member": "cell 2, site 131 (In2HfZn)", "r²SCAN": 0.93, "HSE06": 0.8, "DD-PBE0": 0.48, "HISS": 0.59, "HSE06, relaxed": 0.77}, {"member": "cell 2, site 68 (In2Hf)", "r²SCAN": 0.96, "HSE06": 0.79, "DD-PBE0": 0.48, "HISS": 0.6, "HSE06, relaxed": 0.77}, {"member": "cell 2, site 99 (In4)", "r²SCAN": 0.39, "HSE06": 0.18, "DD-PBE0": -0.14, "HISS": -0.15, "HSE06, relaxed": 0.15}, {"member": "cell 3, site 108 (Hf2Zn)", "note": "Its defect led to a lower form of the cell. Its trapped form is shallow in r²SCAN.", "r²SCAN": 1.6, "HSE06": 1.37, "DD-PBE0": 1.06, "HISS": 0.98, "HSE06, relaxed": 1.33}, {"member": "cell 3, site 78 (In3)", "note": "Its defect led to a lower form of the cell.", "r²SCAN": -0.63, "HSE06": -0.82, "DD-PBE0": -1.13, "HISS": -0.97, "HSE06, relaxed": -0.86}, {"member": "cell 3, site 84 (In2Hf2)", "r²SCAN": 0.68, "HSE06": 0.3, "DD-PBE0": -0.01, "HISS": -0.24, "HSE06, relaxed": 0.27}, {"member": "cell 3, site 85 (In2Zn2)", "note": "Its defect led to a lower form of the cell.", "r²SCAN": 0.25, "HSE06": 0.08, "DD-PBE0": -0.24, "HISS": -0.2, "HSE06, relaxed": 0.06}, {"member": "cell 4, site 114 (In2Hf2)", "r²SCAN": 0.26, "HSE06": 0.0, "DD-PBE0": -0.33, "HISS": -0.41, "HSE06, relaxed": -0.03}, {"member": "cell 4, site 125 (Hf2)", "note": "It traps nothing in r²SCAN."}, {"member": "cell 4, site 86 (In3Zn)", "note": "Its defect led to a lower form of the cell.", "r²SCAN": -0.03, "HSE06": -0.25, "DD-PBE0": -0.58, "HISS": -0.58, "HSE06, relaxed": -0.28}, {"member": "cell 4, site 89 (InHfZn2)", "r²SCAN": 0.96, "HSE06": 0.82, "DD-PBE0": 0.5, "HSE06, relaxed": 0.79}, {"member": "cell 5, site 122 (In2Hf2)", "note": "Its trapped form is shallow in r²SCAN.", "r²SCAN": 0.9, "DD-PBE0": 0.39, "HISS": 0.44}, {"member": "cell 5, site 60 (In3Zn)", "r²SCAN": 0.25, "HSE06": 0.0, "DD-PBE0": -0.32, "HSE06, relaxed": 0.0}, {"member": "cell 5, site 66 (In2Zn2)", "r²SCAN": 0.17, "HSE06": 0.02, "DD-PBE0": -0.3, "HISS": -0.23, "HSE06, relaxed": 0.0}, {"member": "cell 5, site 77 (In2Zn)", "note": "Its defect led to a lower form of the cell.", "r²SCAN": 0.27, "HSE06": 0.22, "DD-PBE0": -0.1, "HISS": 0.13, "HSE06, relaxed": 0.19}, {"member": "cell 6, site 107 (InHfZn)", "r²SCAN": 0.42, "HSE06": 0.14, "DD-PBE0": -0.17, "HISS": -0.22}, {"member": "cell 6, site 61 (Hf2Zn2)", "r²SCAN": 1.13, "HSE06": 1.0, "HISS": 0.86, "HSE06, relaxed": 0.97}, {"member": "cell 6, site 91 (InHf2)", "note": "Its defect led to a lower form of the cell.", "r²SCAN": 0.75, "HSE06": 0.55, "DD-PBE0": 0.23, "HISS": 0.22, "HSE06, relaxed": 0.48}, {"member": "cell 6, site 97 (In2Zn2)", "note": "Its trapped form is shallow in r²SCAN.", "r²SCAN": 0.96, "HSE06": 0.86, "HISS": 0.74, "HSE06, relaxed": 0.8}]}, {"quantity": "the level (+2/0) from the conduction edge once each charge has made the most downhill of its lowest few hops, if any, in eV", "methods_and_checks": ["Plane-wave PAW DFT, in periodic amorphous cells of 52 to 72 metal atoms that a learned potential quenched and r²SCAN relaxed. r²SCAN found the structures, and the hybrids are single points there. DD-PBE0 has 1/ε∞ of exact exchange, and HISS is a double range-separated hybrid. \"HSE06, relaxed\" is no single point, but has each structure converged again in HSE06. At each charge DFT relaxed starting structures about the site, and for a full shell that stayed there a learned potential proposed more. The lowest form at the site was taken, which needn't be the lowest in the cell. Where hops were searched, it then settled, step by step, into any lower minimum that it reaches with its electrons kept, either over less than 0.2 eV or, if that minimum is no hop away, by a way no higher than its lowest hop. Values are for the settled form unless they say otherwise. A vacancy lies at that O site of the perfect film which is left over when all O are matched to those by the least movement, so it can move while trapped electrons stay on some of the same metals. An ionised one often settles at another site, and its main level then includes that move. Annealing, which wasn't done, would let an ionised one find lower sites and the glass close up further about it, and so raise its levels. Where no other start held two electrons, some moved metals or an O by 1 to 3 Å to make room for them, and how fast such a form arises is unknown. A formation energy has the Fermi level at the conduction edge, counts O from ½O₂ and H from ½H₂ at rest, and has Kumagai and Oba's correction for a charge's images. A level (q/q′) is the Fermi level at which those charges tie. Levels are counted from the same method's conduction edge in the perfect cell, with its atoms at rest, so a negative one is in the gap and a positive one in the band. A site that has no such form, as one that traps nothing, has no value. A random sample of defects was repeated, across some tens of amorphous oxides of In or Sn with various other cations. From each method's conduction edge, 136 levels lay on average 0.53 eV higher in r²SCAN than in the RPA with G₀W₀'s edge, and 0.38 higher in HSE06 (20 and 14% of G₀W₀'s gap). DD-PBE0's and HISS's differed from the RPA's by 2 and 4% of it (root mean squares), though their gaps are 19 and 23% wider. None of those was a one-electron level, or that of a hydroxyl's own search. Shallow forms may ionise in a larger cell. Nothing that this method gives for defects in this film has been checked against measurements. Against six measured amorphous oxides with Sn or Mg, HSE06's gaps were on average 31% too narrow, and HISS's and DD-PBE0's 12 and 15% off (root mean squares). What follows is of the same method in oxides of In, Ga and Zn alone. We found no measured thermodynamic level or formation energy of this defect in an amorphous film, so those and their trends with composition are unchecked. In crystalline ZnO, each method makes the vacancy deep, with no stable +1 charge, as is observed. Its filled level's depth there was 32% (1.0 eV) less than its absorption peak's energy in HSE06, which misses our bar of 0.8 eV, and 9 to 11% less in DD-PBE0 and HISS. With no bar set, 53 neutral vacancies' filled levels in amorphous InGaZnO₄ were compared with the mean optical depths of states in two sorts of transistor, which were put down to vacancies only by comparison with DFT. On average HSE06's were 17 and 31% too shallow, DD-PBE0's 36 and 13% too deep, and HISS's within 15%. HSE06's gap of amorphous InGaZnO₄ is 21% under measured ones, and DD-PBE0's and HISS's are 8 to 9% over."], "members": [{"member": "cell 1, site 123 (Hf2Zn)", "note": "Its trapped form is shallow in r²SCAN.", "r²SCAN": 0.89, "HSE06": 0.71, "DD-PBE0": 0.39, "HISS": 0.45, "HSE06, relaxed": 0.68}, {"member": "cell 1, site 124 (In2Hf)", "HSE06": 0.47, "DD-PBE0": 0.15, "HISS": 0.18, "HSE06, relaxed": 0.43}, {"member": "cell 1, site 80 (In4)", "r²SCAN": 0.1, "HSE06": -0.07, "DD-PBE0": -0.4, "HSE06, relaxed": -0.1}, {"member": "cell 1, site 98 (In4)", "r²SCAN": 0.21, "HSE06": 0.09, "DD-PBE0": -0.24, "HISS": -0.13}, {"member": "cell 2, site 129 (In2HfZn)", "r²SCAN": 0.92, "HSE06": 0.78, "DD-PBE0": 0.45, "HISS": 0.48, "HSE06, relaxed": 0.74}, {"member": "cell 2, site 131 (In2HfZn)", "r²SCAN": 0.7, "DD-PBE0": 0.23, "HISS": 0.33, "HSE06, relaxed": 0.51}, {"member": "cell 2, site 68 (In2Hf)", "r²SCAN": 0.06, "HSE06": -0.13, "DD-PBE0": -0.45, "HISS": -0.45}, {"member": "cell 2, site 99 (In4)", "r²SCAN": 0.2, "HSE06": -0.01, "DD-PBE0": -0.33, "HISS": -0.32, "HSE06, relaxed": -0.04}, {"member": "cell 3, site 108 (Hf2Zn)", "note": "Its defect led to a lower form of the cell. Its trapped form is shallow in r²SCAN.", "r²SCAN": 1.6, "HSE06": 1.37, "DD-PBE0": 1.06, "HISS": 0.98, "HSE06, relaxed": 1.33}, {"member": "cell 3, site 78 (In3)", "note": "Its defect led to a lower form of the cell.", "r²SCAN": 0.19, "HSE06": 0.0, "DD-PBE0": -0.31, "HISS": -0.29, "HSE06, relaxed": -0.02}, {"member": "cell 3, site 84 (In2Hf2)", "r²SCAN": 0.68, "HSE06": 0.3, "DD-PBE0": -0.01, "HISS": -0.24, "HSE06, relaxed": 0.27}, {"member": "cell 3, site 85 (In2Zn2)", "note": "Its defect led to a lower form of the cell.", "r²SCAN": 0.06, "HSE06": -0.08, "DD-PBE0": -0.4, "HISS": -0.33, "HSE06, relaxed": -0.1}, {"member": "cell 4, site 114 (In2Hf2)", "DD-PBE0": 0.05, "HISS": 0.09}, {"member": "cell 4, site 86 (In3Zn)", "note": "Its defect led to a lower form of the cell.", "r²SCAN": 0.02, "HSE06": -0.19, "DD-PBE0": -0.51, "HISS": -0.47}, {"member": "cell 4, site 89 (InHfZn2)", "r²SCAN": 0.5, "DD-PBE0": 0.05, "HISS": 0.14, "HSE06, relaxed": 0.33}, {"member": "cell 5, site 122 (In2Hf2)", "note": "Its trapped form is shallow in r²SCAN.", "r²SCAN": 1.13, "HSE06": 0.94, "DD-PBE0": 0.63, "HISS": 0.73}, {"member": "cell 5, site 60 (In3Zn)", "r²SCAN": 0.68, "HSE06": 0.49, "DD-PBE0": 0.17, "HISS": 0.19}, {"member": "cell 5, site 66 (In2Zn2)", "r²SCAN": 0.41, "HSE06": 0.24, "DD-PBE0": -0.08, "HISS": -0.04, "HSE06, relaxed": 0.21}, {"member": "cell 5, site 77 (In2Zn)", "note": "Its defect led to a lower form of the cell.", "r²SCAN": 0.35, "HSE06": 0.2, "DD-PBE0": -0.11, "HISS": 0.0, "HSE06, relaxed": 0.18}, {"member": "cell 6, site 107 (InHfZn)", "r²SCAN": 0.68, "HSE06": 0.52, "DD-PBE0": 0.2, "HISS": 0.25}, {"member": "cell 6, site 61 (Hf2Zn2)", "r²SCAN": 1.62, "HSE06": 1.47, "DD-PBE0": 1.16, "HISS": 1.3, "HSE06, relaxed": 1.43}, {"member": "cell 6, site 91 (InHf2)", "note": "Its defect led to a lower form of the cell.", "r²SCAN": 0.67, "DD-PBE0": 0.25, "HISS": 0.4, "HSE06, relaxed": 0.5}, {"member": "cell 6, site 97 (In2Zn2)", "note": "Its trapped form is shallow in r²SCAN.", "r²SCAN": 0.66, "HSE06": 0.55, "DD-PBE0": 0.23, "HISS": 0.33, "HSE06, relaxed": 0.51}]}, {"quantity": "the level (+2/0) from the conduction edge with both charges at the chosen site, before any settling elsewhere, in eV"}, {"quantity": "the formation energy at charge +2, in eV", "methods_and_checks": ["Plane-wave PAW DFT, in periodic amorphous cells of 52 to 72 metal atoms that a learned potential quenched and r²SCAN relaxed. r²SCAN found the structures, and the hybrids are single points there. DD-PBE0 has 1/ε∞ of exact exchange, and HISS is a double range-separated hybrid. \"HSE06, relaxed\" is no single point, but has each structure converged again in HSE06. At each charge DFT relaxed starting structures about the site, and for a full shell that stayed there a learned potential proposed more. The lowest form at the site was taken, which needn't be the lowest in the cell. Where hops were searched, it then settled, step by step, into any lower minimum that it reaches with its electrons kept, either over less than 0.2 eV or, if that minimum is no hop away, by a way no higher than its lowest hop. Values are for the settled form unless they say otherwise. A vacancy lies at that O site of the perfect film which is left over when all O are matched to those by the least movement, so it can move while trapped electrons stay on some of the same metals. An ionised one often settles at another site, and its main level then includes that move. Annealing, which wasn't done, would let an ionised one find lower sites and the glass close up further about it, and so raise its levels. Where no other start held two electrons, some moved metals or an O by 1 to 3 Å to make room for them, and how fast such a form arises is unknown. A formation energy has the Fermi level at the conduction edge, counts O from ½O₂ and H from ½H₂ at rest, and has Kumagai and Oba's correction for a charge's images. A level (q/q′) is the Fermi level at which those charges tie. Levels are counted from the same method's conduction edge in the perfect cell, with its atoms at rest, so a negative one is in the gap and a positive one in the band. A site that has no such form, as one that traps nothing, has no value. A random sample of defects was repeated, across some tens of amorphous oxides of In or Sn with various other cations. From each method's conduction edge, 136 levels lay on average 0.53 eV higher in r²SCAN than in the RPA with G₀W₀'s edge, and 0.38 higher in HSE06 (20 and 14% of G₀W₀'s gap). DD-PBE0's and HISS's differed from the RPA's by 2 and 4% of it (root mean squares), though their gaps are 19 and 23% wider. None of those was a one-electron level, or that of a hydroxyl's own search. Shallow forms may ionise in a larger cell. Nothing that this method gives for defects in this film has been checked against measurements. Against six measured amorphous oxides with Sn or Mg, HSE06's gaps were on average 31% too narrow, and HISS's and DD-PBE0's 12 and 15% off (root mean squares). What follows is of the same method in oxides of In, Ga and Zn alone. We found no measured thermodynamic level or formation energy of this defect in an amorphous film, so those and their trends with composition are unchecked. In crystalline ZnO, each method makes the vacancy deep, with no stable +1 charge, as is observed. Its filled level's depth there was 32% (1.0 eV) less than its absorption peak's energy in HSE06, which misses our bar of 0.8 eV, and 9 to 11% less in DD-PBE0 and HISS. With no bar set, 53 neutral vacancies' filled levels in amorphous InGaZnO₄ were compared with the mean optical depths of states in two sorts of transistor, which were put down to vacancies only by comparison with DFT. On average HSE06's were 17 and 31% too shallow, DD-PBE0's 36 and 13% too deep, and HISS's within 15%. HSE06's gap of amorphous InGaZnO₄ is 21% under measured ones, and DD-PBE0's and HISS's are 8 to 9% over."], "members": [{"member": "cell 1, site 123 (Hf2Zn)", "r²SCAN": 3.84, "HSE06": 4.04, "DD-PBE0": 4.71, "HISS": 5.21, "HSE06, relaxed": 4.11}, {"member": "cell 1, site 124 (In2Hf)", "r²SCAN": 3.89, "HSE06": 4.03, "DD-PBE0": 4.69, "HISS": 5.25, "HSE06, relaxed": 4.08}, {"member": "cell 1, site 80 (In4)", "r²SCAN": 3.08, "HSE06": 3.12, "DD-PBE0": 3.79, "HISS": 4.11, "HSE06, relaxed": 3.16}, {"member": "cell 1, site 98 (In4)", "note": "Its own metals are In3Zn.", "r²SCAN": 3.24, "HSE06": 3.22, "DD-PBE0": 3.89, "HISS": 4.16}, {"member": "cell 2, site 129 (In2HfZn)", "r²SCAN": 3.92, "HSE06": 4.01, "DD-PBE0": 4.68, "HISS": 5.07, "HSE06, relaxed": 4.08}, {"member": "cell 2, site 131 (In2HfZn)", "note": "Its own metals are In2Zn.", "r²SCAN": 2.49, "HSE06": 2.52, "DD-PBE0": 3.18, "HISS": 3.43, "HSE06, relaxed": 2.57}, {"member": "cell 2, site 68 (In2Hf)", "r²SCAN": 2.46, "HSE06": 2.54, "DD-PBE0": 3.19, "HISS": 3.54, "HSE06, relaxed": 2.59}, {"member": "cell 2, site 99 (In4)", "note": "Its own metals are InHf2Zn.", "r²SCAN": 2.7, "HSE06": 2.78, "DD-PBE0": 3.45, "HISS": 3.79, "HSE06, relaxed": 2.84}, {"member": "cell 3, site 108 (Hf2Zn)", "note": "Its own metals are In3Zn2. Its defect led to a lower form of the cell."}, {"member": "cell 3, site 78 (In3)", "note": "Its defect led to a lower form of the cell.", "r²SCAN": 3.88, "HSE06": 4.0, "DD-PBE0": 4.64, "HISS": 4.78, "HSE06, relaxed": 4.08}, {"member": "cell 3, site 84 (In2Hf2)", "r²SCAN": 3.17, "HSE06": 3.39, "DD-PBE0": 4.03, "HISS": 4.58, "HSE06, relaxed": 3.46}, {"member": "cell 3, site 85 (In2Zn2)", "note": "Its own metals are In3. Its defect led to a lower form of the cell.", "r²SCAN": 2.7, "HSE06": 2.75, "DD-PBE0": 3.41, "HISS": 3.66, "HSE06, relaxed": 2.78}, {"member": "cell 4, site 114 (In2Hf2)", "note": "Its own metals are InHfZn2.", "r²SCAN": 3.53, "HSE06": 3.84, "DD-PBE0": 4.51, "HISS": 5.11, "HSE06, relaxed": 3.9}, {"member": "cell 4, site 125 (Hf2)", "note": "Its own metals are InHfZn.", "r²SCAN": 2.46, "HSE06": 2.51, "DD-PBE0": 3.18, "HISS": 3.45, "HSE06, relaxed": 2.57}, {"member": "cell 4, site 86 (In3Zn)", "note": "Its own metals are In2Zn. Its defect led to a lower form of the cell.", "r²SCAN": 3.59, "HSE06": 3.79, "DD-PBE0": 4.44, "HISS": 4.88, "HSE06, relaxed": 3.83}, {"member": "cell 4, site 89 (InHfZn2)", "note": "Its own metals are In2Hf2.", "r²SCAN": 2.58, "DD-PBE0": 3.33, "HISS": 3.61, "HSE06, relaxed": 2.74}, {"member": "cell 5, site 122 (In2Hf2)", "note": "Its own metals are In2Zn.", "r²SCAN": 2.92, "HSE06": 3.06, "DD-PBE0": 3.72, "HISS": 4.09, "HSE06, relaxed": 3.12}, {"member": "cell 5, site 60 (In3Zn)", "note": "Its own metals are In3Hf.", "r²SCAN": 2.92, "HSE06": 3.09, "DD-PBE0": 3.75, "HISS": 4.16, "HSE06, relaxed": 3.09}, {"member": "cell 5, site 66 (In2Zn2)", "note": "Its own metals are InHfZn2.", "r²SCAN": 3.39, "HSE06": 3.47, "DD-PBE0": 4.14, "HISS": 4.42, "HSE06, relaxed": 3.52}, {"member": "cell 5, site 77 (In2Zn)", "note": "Its defect led to a lower form of the cell.", "r²SCAN": 3.05, "HSE06": 2.98, "DD-PBE0": 3.64, "HISS": 3.68, "HSE06, relaxed": 3.03}, {"member": "cell 6, site 107 (InHfZn)", "r²SCAN": 2.84, "HSE06": 3.18, "DD-PBE0": 3.84, "HISS": 4.4}, {"member": "cell 6, site 61 (Hf2Zn2)", "note": "Its own metals are InHf2Zn.", "r²SCAN": 2.83, "DD-PBE0": 3.53, "HISS": 3.78, "HSE06, relaxed": 2.93}, {"member": "cell 6, site 91 (InHf2)", "note": "Its own metals are In3Hf. Its defect led to a lower form of the cell.", "r²SCAN": 2.28, "HSE06": 2.35, "DD-PBE0": 3.01, "HISS": 3.3, "HSE06, relaxed": 2.5}, {"member": "cell 6, site 97 (In2Zn2)", "note": "Its own metals are InHfZn.", "r²SCAN": 1.85, "HSE06": 1.94, "DD-PBE0": 2.6, "HISS": 2.89, "HSE06, relaxed": 2.01}]}, {"quantity": "the formation energy at charge 0, in eV", "methods_and_checks": ["Plane-wave PAW DFT, in periodic amorphous cells of 52 to 72 metal atoms that a learned potential quenched and r²SCAN relaxed. r²SCAN found the structures, and the hybrids are single points there. DD-PBE0 has 1/ε∞ of exact exchange, and HISS is a double range-separated hybrid. \"HSE06, relaxed\" is no single point, but has each structure converged again in HSE06. At each charge DFT relaxed starting structures about the site, and for a full shell that stayed there a learned potential proposed more. The lowest form at the site was taken, which needn't be the lowest in the cell. Where hops were searched, it then settled, step by step, into any lower minimum that it reaches with its electrons kept, either over less than 0.2 eV or, if that minimum is no hop away, by a way no higher than its lowest hop. Values are for the settled form unless they say otherwise. A vacancy lies at that O site of the perfect film which is left over when all O are matched to those by the least movement, so it can move while trapped electrons stay on some of the same metals. An ionised one often settles at another site, and its main level then includes that move. Annealing, which wasn't done, would let an ionised one find lower sites and the glass close up further about it, and so raise its levels. Where no other start held two electrons, some moved metals or an O by 1 to 3 Å to make room for them, and how fast such a form arises is unknown. A formation energy has the Fermi level at the conduction edge, counts O from ½O₂ and H from ½H₂ at rest, and has Kumagai and Oba's correction for a charge's images. A level (q/q′) is the Fermi level at which those charges tie. Levels are counted from the same method's conduction edge in the perfect cell, with its atoms at rest, so a negative one is in the gap and a positive one in the band. A site that has no such form, as one that traps nothing, has no value. A random sample of defects was repeated, across some tens of amorphous oxides of In or Sn with various other cations. From each method's conduction edge, 136 levels lay on average 0.53 eV higher in r²SCAN than in the RPA with G₀W₀'s edge, and 0.38 higher in HSE06 (20 and 14% of G₀W₀'s gap). DD-PBE0's and HISS's differed from the RPA's by 2 and 4% of it (root mean squares), though their gaps are 19 and 23% wider. None of those was a one-electron level, or that of a hydroxyl's own search. Shallow forms may ionise in a larger cell. Nothing that this method gives for defects in this film has been checked against measurements. Against six measured amorphous oxides with Sn or Mg, HSE06's gaps were on average 31% too narrow, and HISS's and DD-PBE0's 12 and 15% off (root mean squares). What follows is of the same method in oxides of In, Ga and Zn alone. We found no measured thermodynamic level or formation energy of this defect in an amorphous film, so those and their trends with composition are unchecked. In crystalline ZnO, each method makes the vacancy deep, with no stable +1 charge, as is observed. Its filled level's depth there was 32% (1.0 eV) less than its absorption peak's energy in HSE06, which misses our bar of 0.8 eV, and 9 to 11% less in DD-PBE0 and HISS. With no bar set, 53 neutral vacancies' filled levels in amorphous InGaZnO₄ were compared with the mean optical depths of states in two sorts of transistor, which were put down to vacancies only by comparison with DFT. On average HSE06's were 17 and 31% too shallow, DD-PBE0's 36 and 13% too deep, and HISS's within 15%. HSE06's gap of amorphous InGaZnO₄ is 21% under measured ones, and DD-PBE0's and HISS's are 8 to 9% over."], "members": [{"member": "cell 1, site 123 (Hf2Zn)", "note": "Its trapped form is shallow in r²SCAN.", "r²SCAN": 5.03, "HSE06": 4.89, "DD-PBE0": 4.91, "HISS": 5.4, "HSE06, relaxed": 4.88}, {"member": "cell 1, site 124 (In2Hf)", "r²SCAN": 4.04, "HSE06": 3.82, "DD-PBE0": 3.84, "HISS": 4.29, "HSE06, relaxed": 3.81}, {"member": "cell 1, site 80 (In4)", "r²SCAN": 3.28, "HSE06": 2.98, "DD-PBE0": 3.0, "HISS": 3.39, "HSE06, relaxed": 2.96}, {"member": "cell 1, site 98 (In4)", "r²SCAN": 3.65, "HSE06": 3.4, "DD-PBE0": 3.41, "HISS": 3.89, "HSE06, relaxed": 3.39}, {"member": "cell 2, site 129 (In2HfZn)", "r²SCAN": 4.18, "HSE06": 3.92, "DD-PBE0": 3.93, "HISS": 4.36, "HSE06, relaxed": 3.91}, {"member": "cell 2, site 131 (In2HfZn)", "r²SCAN": 4.35, "HSE06": 4.12, "DD-PBE0": 4.14, "HISS": 4.6, "HSE06, relaxed": 4.12}, {"member": "cell 2, site 68 (In2Hf)", "r²SCAN": 4.38, "HSE06": 4.12, "DD-PBE0": 4.15, "HISS": 4.75, "HSE06, relaxed": 4.12}, {"member": "cell 2, site 99 (In4)", "r²SCAN": 3.49, "HSE06": 3.15, "DD-PBE0": 3.17, "HISS": 3.49, "HSE06, relaxed": 3.14}, {"member": "cell 3, site 108 (Hf2Zn)", "note": "Its defect led to a lower form of the cell. Its trapped form is shallow in r²SCAN.", "r²SCAN": 5.87, "HSE06": 5.54, "DD-PBE0": 5.55, "HISS": 5.75, "HSE06, relaxed": 5.53}, {"member": "cell 3, site 78 (In3)", "note": "Its defect led to a lower form of the cell.", "r²SCAN": 2.61, "HSE06": 2.36, "DD-PBE0": 2.38, "HISS": 2.83, "HSE06, relaxed": 2.36}, {"member": "cell 3, site 84 (In2Hf2)", "r²SCAN": 4.53, "HSE06": 3.99, "DD-PBE0": 4.01, "HISS": 4.09, "HSE06, relaxed": 3.99}, {"member": "cell 3, site 85 (In2Zn2)", "note": "Its defect led to a lower form of the cell.", "r²SCAN": 3.2, "HSE06": 2.92, "DD-PBE0": 2.93, "HISS": 3.27, "HSE06, relaxed": 2.9}, {"member": "cell 4, site 114 (In2Hf2)", "r²SCAN": 4.05, "HSE06": 3.83, "DD-PBE0": 3.85, "HISS": 4.29, "HSE06, relaxed": 3.84}, {"member": "cell 4, site 86 (In3Zn)", "note": "Its defect led to a lower form of the cell.", "r²SCAN": 3.54, "HSE06": 3.28, "DD-PBE0": 3.29, "HISS": 3.72, "HSE06, relaxed": 3.27}, {"member": "cell 4, site 89 (InHfZn2)", "r²SCAN": 4.49, "HSE06": 4.31, "DD-PBE0": 4.32, "HISS": 4.84, "HSE06, relaxed": 4.31}, {"member": "cell 5, site 122 (In2Hf2)", "note": "Its trapped form is shallow in r²SCAN.", "r²SCAN": 4.73, "HSE06": 4.45, "DD-PBE0": 4.5, "HISS": 4.96}, {"member": "cell 5, site 60 (In3Zn)", "r²SCAN": 3.42, "HSE06": 3.1, "DD-PBE0": 3.11, "HSE06, relaxed": 3.09}, {"member": "cell 5, site 66 (In2Zn2)", "r²SCAN": 3.73, "HSE06": 3.52, "DD-PBE0": 3.54, "HISS": 3.97, "HSE06, relaxed": 3.52}, {"member": "cell 5, site 77 (In2Zn)", "note": "Its defect led to a lower form of the cell.", "r²SCAN": 3.6, "HSE06": 3.41, "HISS": 3.94, "HSE06, relaxed": 3.41}, {"member": "cell 6, site 107 (InHfZn)", "r²SCAN": 3.68, "HSE06": 3.47, "DD-PBE0": 3.49, "HISS": 3.96, "HSE06, relaxed": 3.47}, {"member": "cell 6, site 61 (Hf2Zn2)", "r²SCAN": 5.08, "HSE06": 4.88, "DD-PBE0": 4.91, "HISS": 5.49, "HSE06, relaxed": 4.86}, {"member": "cell 6, site 91 (InHf2)", "note": "Its defect led to a lower form of the cell.", "r²SCAN": 3.78, "DD-PBE0": 3.46, "HISS": 3.73, "HSE06, relaxed": 3.47}, {"member": "cell 6, site 97 (In2Zn2)", "note": "Its trapped form is shallow in r²SCAN.", "r²SCAN": 3.77, "HSE06": 3.66, "DD-PBE0": 3.71, "HISS": 4.36, "HSE06, relaxed": 3.6}]}, {"quantity": "the barrier of the lowest hop found at charge +2 (the vacancy moves), in eV"}, {"quantity": "the barrier of the lowest hop found at charge 0 (the vacancy moves), in eV"}, {"quantity": "the barrier of the lowest hop found at charge 0 (the O about it rearrange, while its electrons stay on the same metal), in eV"}]}